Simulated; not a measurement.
{"material": "amorphous Sb₄₆Te₅₄", "family": "selector and phase-change alloys", "design": {"base": "Te", "second": "Sb", "second_percent": 46, "third": null, "third_percent": 0, "fourth": null, "fourth_percent": 0}, "nominal_atomic_percent": {"Sb": 46.0, "Te": 54.0}, "method": "One cell of this glass, which learned potentials quenched from the melt and DFT then relaxed. One cell's values scatter about the glass's. The melts were cooled under a load, which was chosen to bring six trial glasses near their measured densities. So fast a quench leaves more disorder than a real glass has, and the composition may really crystallise or unmix. The cells were relaxed in r²SCAN+rVV10 at one k-point, without spin, first by VASP and then more tightly by our DFT code, which moved this cell's atoms by up to 1.33 Å. The density, the neighbours, the spectrum and HSE06's levels are our DFT code's, of the cells as it left them. The moduli, the formation energy and any dielectric constant are VASP's, of the cells as VASP had left them. A cell counts as relaxed if no force is over 0.15 eV/Å. A learned potential proposes how the ions follow a strain or a field, and directions in which it slides are pinned. That can leave one cell's modulus a fifth too high. The moduli are Voigt's averages, an upper bound. Neighbours are counted within 0.4 Å of the sum of their covalent radii but not across four-membered rings, and their means are over the atoms. The mean bond length averages each kind of bond's median. The formation energy is from the elements' crystals and molecules, whose runs had their own cutoff and k-meshes, with no correction. The electrons' responses are plain r²SCAN's. The spectrum is our DFT code's, of independent electrons on a 2×2×2 mesh, with the empty bands raised by HSE06's shift. Tauc's line is fitted where α is 100,000 to 400,000 per cm. The index is at 1550 nm, from that spectrum alone. The index leaves out the defects' absorption, below the Tauc gap or under 0.25 eV in r²SCAN. A nearly gapless cell's index can be a fifth from the others'. In plain r²SCAN this cell's gap is 0.68 eV at Γ, but 0.51 eV on the spectrum's mesh, so a gap at Γ overstates its band gap.", "check_against_measurements": {"summary": "Against measurements on chalcogenide films and glasses, this method's mean error, and its root-mean-square error in a change, were: density 3% low and 4% (32 cases, and 1 with no value); Young's modulus 14% low and 20% (32 cases); index 7% high and 11% (18 cases); dielectric constant κ 4% high and 24% (8 cases, and 2 with no value); Tauc gap 22% low and 29% (27 cases). Over amorphous materials of all sorts, they were 1% high and 2% for 50 bond lengths, and 1% high and 13% for 53 coordination numbers. Between like materials the Tauc gap did no better than predicting no change. There were too few cases to judge dielectric constant κ. No formation energy or thermal conductivity was compared. The check didn't have our DFT code's relaxation, spectra and levels, so the errors with those are untested.", "properties": {"density": {"bar": "met", "least_change_taken_as_resolved": "10%"}, "Young's modulus": {"bar": "missed, with an error in a change of 20%, against a bar of 13% and 44% for predicting no change", "least_change_taken_as_resolved": "22%"}, "refractive index": {"bar": "missed, with an error in a change of 11%, against a bar of 3.5% and 22% for predicting no change", "least_change_taken_as_resolved": "13%"}, "mean bond length": {"bar": "missed, with an error in a change of 2.7% among films, against a bar of 2% and 22% for predicting no change", "least_change_taken_as_resolved": "4%"}, "mean coordination number": {"bar": "missed, with an error in a change of 13% (15% among films), against a bar of 10% and 69% for predicting no change", "least_change_taken_as_resolved": "17%"}}, "failed": {"Tauc gap, between like materials": "an error in a change of 29%, against a bar of 9% and 24% for predicting no change"}}, "atoms_in_the_cell": {"Sb": 46, "Te": 54}, "density_g_per_cm3": 5.832, "youngs_modulus_gpa": null, "mean_coordination": 2.74, "mean_bond_length_angstrom": 2.899, "formation_energy_ev_per_atom": 0.028, "refractive_index": 5.013, "tauc_gap_ev": 0.628, "bulk_modulus_gpa": null, "shear_modulus_gpa": null, "hse06_gap_between_levels_at_gamma_ev": 0.898, "failures": ["It gave no response to a field. As VASP had left it, its gap in r²SCAN is under 0.25 eV, which is too narrow for a finite field."], "structure_from_the_learned_potential": {"cubic_cell_side_angstrom": 14.956, "positions_angstrom": {"Sb": [[6.948, 0.447, 5.164], [9.237, 11.502, 5.968], [8.385, 8.568, 0.901], [4.698, 6.928, 13.638], [3.701, 10.008, 8.163], [13.225, 8.282, 9.68], [6.754, 4.644, 5.474], [14.359, 14.942, 11.403], [12.429, 12.388, 4.868], [11.207, 11.543, 2.343], [0.017, 13.642, 4.29], [2.674, 14.348, 9.531], [9.143, 8.81, 8.7], [13.987, 5.666, 8.477], [11.083, 4.441, 5.897], [10.845, 14.771, 4.355], [1.095, 6.89, 0.655], [0.856, 5.882, 4.318], [1.372, 12.799, 1.876], [11.489, 2.855, 2.065], [12.43, 7.529, 1.797], [5.335, 5.266, 7.914], [0.479, 1.998, 3.362], [7.736, 5.301, 9.494], [11.364, 8.911, 12.996], [4.692, 8.141, 2.675], [6.223, 13.992, 7.642], [1.279, 11.863, 6.236], [0.249, 9.64, 13.058], [0.912, 3.045, 14.176], [8.702, 2.583, 9.237], [1.999, 3.392, 10.247], [2.435, 8.048, 6.164], [11.472, 12.255, 9.193], [0.542, 12.467, 10.146], [7.322, 11.539, 12.677], [7.653, 4.029, 14.292], [9.664, 14.591, 14.221], [5.236, 12.126, 4.297], [5.326, 14.705, 12.368], [3.816, 10.76, 12.317], [7.485, 0.082, 1.13], [3.914, 2.756, 7.944], [3.896, 6.891, 10.885], [11.745, 4.043, 14.291], [12.373, 1.211, 8.096]], "Te": [[6.853, 6.448, 1.926], [5.284, 7.384, 5.338], [11.447, 3.74, 9.04], [1.829, 6.043, 8.173], [1.981, 9.156, 10.524], [13.08, 9.972, 0.284], [3.464, 14.229, 6.796], [12.97, 11.033, 11.59], [7.102, 8.548, 13.194], [2.853, 10.592, 4.038], [8.566, 2.527, 2.16], [0.108, 8.517, 2.971], [12.789, 1.909, 5.155], [5.245, 12.775, 14.462], [1.865, 5.458, 12.919], [14.753, 9.469, 6.542], [10.558, 8.891, 3.419], [13.94, 13.305, 7.723], [5.996, 4.502, 11.845], [11.568, 14.843, 10.749], [13.495, 13.563, 13.884], [10.433, 5.283, 3.191], [10.685, 7.221, 10.487], [4.824, 2.225, 4.95], [3.4, 14.538, 2.774], [9.498, 11.661, 14.451], [5.868, 1.387, 9.399], [14.299, 4.379, 2.114], [9.694, 2.685, 12.886], [0.324, 0.125, 0.444], [13.154, 6.455, 5.911], [4.769, 12.477, 10.224], [13.559, 7.089, 12.569], [6.396, 10.903, 6.6], [8.727, 12.667, 3.422], [8.951, 6.302, 6.672], [9.725, 13.91, 7.405], [2.908, 8.998, 14.845], [13.584, 2.83, 12.46], [1.623, 12.333, 13.038], [2.926, 2.29, 1.825], [2.987, 5.431, 2.207], [5.74, 8.7, 9.627], [11.601, 9.604, 7.489], [2.34, 1.409, 12.285], [8.034, 14.404, 11.695], [6.285, 10.488, 2.234], [0.28, 1.514, 8.788], [10.17, 6.67, 14.683], [11.69, 14.642, 1.627], [5.835, 1.814, 14.544], [8.802, 11.26, 10.074], [1.373, 3.339, 5.676], [8.624, 2.449, 6.366]]}}, "structure_relaxed_by_dft": {"cubic_cell_side_angstrom": 15.264, "positions_angstrom": {"Sb": [[7.516, 0.312, 5.318], [9.268, 11.688, 5.964], [8.529, 9.094, 0.906], [3.972, 6.454, 14.38], [3.013, 9.899, 9.214], [13.029, 8.271, 9.963], [6.731, 5.67, 5.699], [14.901, 15.213, 11.351], [12.984, 12.29, 4.568], [11.771, 11.304, 2.124], [0.033, 13.78, 3.884], [2.978, 14.485, 9.574], [9.13, 9.206, 8.956], [13.875, 5.641, 8.85], [11.221, 4.314, 6.132], [11.291, 14.629, 4.257], [0.907, 7.091, 1.343], [0.564, 5.453, 4.872], [1.538, 12.644, 1.71], [11.433, 2.959, 2.137], [12.334, 7.295, 2.169], [5.413, 5.744, 8.296], [0.885, 1.955, 2.865], [7.911, 5.41, 9.682], [11.824, 9.21, 13.61], [4.899, 8.665, 2.93], [6.459, 14.388, 7.804], [1.389, 12.478, 6.117], [0.391, 9.528, 12.975], [0.834, 2.976, 14.546], [8.556, 2.614, 9.268], [1.902, 3.612, 10.276], [2.697, 8.625, 6.583], [11.893, 12.543, 9.191], [0.61, 12.811, 9.961], [7.857, 11.795, 12.778], [7.643, 4.189, 14.625], [9.842, 15.198, 14.275], [5.073, 12.973, 4.013], [5.503, 15.045, 12.411], [4.455, 11.063, 12.919], [7.698, 0.216, 0.989], [3.987, 3.247, 8.133], [4.111, 6.554, 11.482], [11.993, 4.237, 14.803], [12.798, 1.227, 8.06]], "Te": [[6.867, 6.993, 1.725], [6.05, 8.428, 5.572], [11.768, 3.766, 9.278], [1.832, 6.032, 7.394], [1.299, 8.142, 10.597], [13.718, 9.532, 0.644], [3.849, 14.821, 6.781], [13.445, 11.167, 12.059], [7.511, 9.009, 13.501], [3.06, 11.022, 4.245], [8.556, 2.673, 2.149], [0.314, 8.37, 3.748], [13.034, 1.902, 5.358], [5.35, 13.286, 14.625], [1.392, 5.568, 13.535], [0.192, 10.032, 7.04], [10.776, 9.103, 3.619], [14.212, 13.704, 7.61], [6.17, 4.55, 11.99], [12.098, 14.902, 10.952], [13.289, 13.45, 14.837], [10.376, 5.288, 3.508], [10.476, 7.742, 11.011], [5.218, 1.557, 4.538], [3.314, 14.723, 2.436], [9.88, 12.257, 14.625], [5.865, 1.681, 9.544], [14.551, 4.266, 1.977], [9.845, 3.129, 13.241], [0.481, 14.618, 15.176], [13.256, 6.425, 6.218], [5.113, 12.709, 10.503], [13.507, 7.093, 12.742], [6.536, 11.693, 6.612], [9.219, 12.72, 3.314], [9.172, 6.417, 6.966], [10.222, 14.085, 7.295], [2.973, 8.923, 0.004], [13.624, 2.602, 13.158], [1.833, 12.029, 12.752], [3.221, 3.229, 1.681], [3.032, 5.72, 2.814], [5.392, 8.932, 10.558], [11.57, 9.61, 7.635], [2.529, 1.872, 12.397], [8.28, 14.964, 11.861], [6.112, 11.061, 2.013], [0.463, 1.419, 8.962], [10.337, 6.977, 0.067], [12.087, 15.253, 1.485], [5.974, 1.841, 14.714], [9.06, 11.805, 10.123], [1.564, 2.712, 5.443], [8.54, 2.72, 6.457]]}}, "structure_as_vasp_had_left_it": {"cubic_cell_side_angstrom": 15.206, "positions_angstrom": {"Sb": [[7.115, 0.487, 5.372], [9.271, 11.646, 6.015], [8.423, 8.765, 0.823], [4.545, 7.06, 13.989], [3.708, 10.123, 8.544], [13.336, 8.388, 9.806], [6.904, 4.84, 5.664], [14.604, 15.164, 11.522], [12.724, 12.477, 4.778], [11.436, 11.77, 2.274], [15.187, 13.782, 4.192], [2.727, 14.534, 9.676], [9.293, 8.934, 8.796], [14.166, 5.758, 8.647], [11.277, 4.45, 5.956], [11.145, 14.888, 4.454], [0.999, 6.893, 0.845], [0.669, 5.668, 4.602], [1.594, 12.889, 1.972], [11.64, 2.95, 2.088], [12.615, 7.645, 1.818], [5.446, 5.332, 8.118], [0.85, 1.874, 3.224], [7.835, 5.303, 9.748], [11.535, 9.028, 13.17], [4.91, 8.256, 2.861], [6.316, 14.412, 7.895], [1.241, 12.147, 6.285], [0.1, 9.8, 13.225], [0.865, 3.116, 14.307], [8.912, 2.613, 9.443], [1.831, 3.445, 10.286], [2.544, 8.355, 6.457], [11.657, 12.39, 9.265], [0.514, 12.704, 10.287], [7.475, 11.833, 12.811], [7.69, 4.142, 14.38], [9.882, 14.852, 14.478], [5.192, 12.414, 4.305], [5.381, 14.97, 12.521], [3.88, 11.031, 12.719], [7.737, 0.233, 1.182], [3.914, 2.856, 8.096], [3.996, 6.958, 11.132], [11.926, 4.131, 14.525], [12.623, 1.041, 8.086]], "Te": [[7.078, 6.609, 1.984], [5.529, 7.583, 5.535], [11.665, 3.644, 9.078], [1.74, 6.129, 8.107], [2.063, 9.175, 10.75], [13.353, 10.085, 0.21], [3.636, 14.442, 6.958], [13.152, 11.253, 11.76], [6.932, 8.811, 13.55], [2.917, 10.761, 4.188], [8.763, 2.695, 2.2], [0.056, 8.459, 3.109], [13.04, 1.731, 5.265], [5.327, 12.998, 14.632], [1.841, 5.553, 13.186], [15.15, 9.679, 6.815], [10.79, 9.186, 3.336], [14.143, 13.408, 7.855], [6.047, 4.479, 11.931], [11.823, 14.926, 10.872], [13.744, 14.151, 14.267], [10.623, 5.386, 3.246], [10.798, 7.362, 10.655], [5.085, 2.286, 4.932], [3.29, 14.894, 2.978], [9.617, 11.911, 14.641], [5.934, 1.548, 9.596], [14.594, 4.413, 2.312], [9.844, 2.802, 13.101], [0.703, 15.203, 0.394], [13.33, 6.512, 6.042], [4.868, 12.718, 10.564], [13.695, 7.2, 12.693], [6.509, 11.284, 6.653], [8.959, 12.756, 3.434], [9.242, 6.346, 6.819], [10.019, 14.165, 7.357], [2.797, 9.057, 15.121], [13.69, 2.898, 12.647], [1.538, 12.455, 13.235], [3.068, 2.86, 1.674], [3.094, 5.579, 2.354], [5.835, 8.889, 9.989], [11.755, 9.685, 7.591], [2.348, 1.587, 12.383], [8.122, 14.641, 11.941], [6.215, 10.713, 2.223], [0.316, 1.359, 8.889], [10.285, 6.873, 14.9], [11.936, 14.986, 1.499], [6.019, 1.838, 14.805], [8.972, 11.452, 10.14], [1.459, 3.13, 5.706], [8.786, 2.491, 6.564]]}}, "notes_on_the_results": {"why_null": "Values of youngs_modulus_gpa, bulk_modulus_gpa and shear_modulus_gpa that aren't known to be sound are left out."}, "run_times": ["melt and quench on a learned NEP in LAMMPS, and an anneal on PET-MAD-S 1.6, 6 runs (100 atoms): 1,187 to 1,518 s each on 4 vCPUs (AMD EPYC).", "r²SCAN+rVV10 relaxation in our DFT code, 6 runs (100 atoms): 64 to 255 s each on 8 vCPUs (AMD EPYC).", "r²SCAN optical spectrum and HSE06 levels in our DFT code, 6 runs (100 atoms): 132 to 226 s each on 16 vCPUs (AMD EPYC)."]}